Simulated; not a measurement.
{"series": "A surface atom takes a neighbour's end group (the surface: Si₀.₅Ge₀.₅(100)-(2×1), with one X on each dimer atom; the site: atom 55, (*Si)SiX₃; the atom's end groups: X₃; the atom's bonds to the solid: 1; the earlier steps: 2 × X₂; the group that moves: X)", "what_changes": "the halogen X", "about": "These values are gathered from the members' own records, and the series may have further members that aren't given here. A pair of members is compared in the methods that have both. The methods disagree on it if two put it in opposite orders, each by more than any stated margin, and it's otherwise too close to tell if one is within that margin. Signs are counted likewise. A percentage is null where the mean size is within the margin. Agreement between methods doesn't show that they're right.", "quantities": [{"quantity": "the barrier from the lowest earlier minimum on the surface to the saddle, in eV", "methods_and_checks": ["Plane-wave PAW DFT on slabs in VASP 6.6.1, with no zero-point terms. A learned potential proposed the structures, r²SCAN+rVV10 converged them, and any other method is a single point on those. Against seven measured activation energies of eliminations from silanes, halodisilanes and germanes in the gas, r²SCAN+rVV10 with zero-point terms was off by 0.18 eV on average (8%), and missed our mark on the changes between like reactions (0.28 eV off, or about 100% of their mean size). On those molecules ωB97M-V (7%) and CCSD(T) (5%) met our marks. Taking SiF₂, SiCl₂, GeCl₂ or GeBr₂ out of a whole dimer on a perfect (100) terrace needed about twice the energy that their measured desorption temperatures imply (2.1 eV or 93% more, for an assumed prefactor of 10¹⁴ per second), which missed our mark, so a real face probably loses them by another route. These checks, and any counts of repeated searches, are from calculations in our DFT code, another code. The quickest 26 of 28 steps that were searched afresh in both codes had the same sort of outcome, though in one a search found only a part of the path. Their r²SCAN+rVV10 barriers and other energies differed by a mean 0.018 eV (under 2%), and by at most 0.05 eV but for two reaction energies (0.13 and 0.28 eV), whose searches probably found different products. The other 2 weren't compared. RPBE has no dispersion term, so can put a state that dispersion binds, as it does a large adsorbed molecule, far too high. The methods' agreement is therefore also counted without it. A value “on a cluster” is a hybrid's on the slab, corrected to the named method on a cluster that is cut from it, and so isn't independent of that hybrid's."], "members": [{"member": "F", "note": "Its own record lists a doubt. Earlier steps left its group in a pit, and the value includes the relief of any strain there.", "r²SCAN+rVV10": 0.98, "HSE06-D3(BJ)": 1.0, "rev-vdW-DF2": 0.88, "RPBE": 0.79, "ωB97M-V on a cluster": 0.92}, {"member": "Cl", "note": "Its own record lists a doubt. Earlier steps left its group in a pit, and the value includes the relief of any strain there. Its layer is crowded, and the value includes that strain or its relief.", "r²SCAN+rVV10": 0.66, "HSE06-D3(BJ)": 0.71, "rev-vdW-DF2": 0.6, "RPBE": 0.07}], "agreement": {"margin": 0.03, "all methods but RPBE and ωB97M-V on a cluster": {"on_each_member's_sign": {"agree": 2, "disagree": 0}, "on_each_pair's_order": {"agree": 1, "disagree": 0}}, "all methods": {"on_each_member's_sign": {"agree": 2, "disagree": 0}, "on_each_pair's_order": {"agree": 1, "disagree": 0}}, "HSE06-D3(BJ) against r²SCAN+rVV10": {"on_each_member's_sign": {"agree": 2, "disagree": 0}, "on_each_pair's_order": {"agree": 1, "disagree": 0}, "mean_difference": 0.035, "mean_absolute_difference_as_percent_of_the_mean_size": 4.3, "mean_absolute_difference_in_changes_between_members_as_percent_of_their_mean_size": 9.4}, "rev-vdW-DF2 against r²SCAN+rVV10": {"on_each_member's_sign": {"agree": 2, "disagree": 0}, "on_each_pair's_order": {"agree": 1, "disagree": 0}, "mean_difference": -0.08, "mean_absolute_difference_as_percent_of_the_mean_size": 9.8, "mean_absolute_difference_in_changes_between_members_as_percent_of_their_mean_size": 12.5}, "RPBE against r²SCAN+rVV10": {"on_each_member's_sign": {"agree": 2, "disagree": 0}, "on_each_pair's_order": {"agree": 1, "disagree": 0}, "mean_difference": -0.39, "mean_absolute_difference_as_percent_of_the_mean_size": 47.6, "mean_absolute_difference_in_changes_between_members_as_percent_of_their_mean_size": 125.0}}}, {"quantity": "the largest rise on the whole way from the reactants to the products, any desorption included, in eV", "methods_and_checks": ["Plane-wave PAW DFT on slabs in VASP 6.6.1, with no zero-point terms. A learned potential proposed the structures, r²SCAN+rVV10 converged them, and any other method is a single point on those. Against seven measured activation energies of eliminations from silanes, halodisilanes and germanes in the gas, r²SCAN+rVV10 with zero-point terms was off by 0.18 eV on average (8%), and missed our mark on the changes between like reactions (0.28 eV off, or about 100% of their mean size). On those molecules ωB97M-V (7%) and CCSD(T) (5%) met our marks. Taking SiF₂, SiCl₂, GeCl₂ or GeBr₂ out of a whole dimer on a perfect (100) terrace needed about twice the energy that their measured desorption temperatures imply (2.1 eV or 93% more, for an assumed prefactor of 10¹⁴ per second), which missed our mark, so a real face probably loses them by another route. These checks, and any counts of repeated searches, are from calculations in our DFT code, another code. The quickest 26 of 28 steps that were searched afresh in both codes had the same sort of outcome, though in one a search found only a part of the path. Their r²SCAN+rVV10 barriers and other energies differed by a mean 0.018 eV (under 2%), and by at most 0.05 eV but for two reaction energies (0.13 and 0.28 eV), whose searches probably found different products. The other 2 weren't compared. RPBE has no dispersion term, so can put a state that dispersion binds, as it does a large adsorbed molecule, far too high. The methods' agreement is therefore also counted without it. A value “on a cluster” is a hybrid's on the slab, corrected to the named method on a cluster that is cut from it, and so isn't independent of that hybrid's."], "members": [{"member": "F", "note": "Its own record lists a doubt. Earlier steps left its group in a pit, and the value includes the relief of any strain there.", "r²SCAN+rVV10": 0.98, "HSE06-D3(BJ)": 1.0, "rev-vdW-DF2": 0.88, "RPBE": 0.79, "ωB97M-V on a cluster": 0.92}, {"member": "Cl", "note": "Its own record lists a doubt. Earlier steps left its group in a pit, and the value includes the relief of any strain there. Its layer is crowded, and the value includes that strain or its relief.", "r²SCAN+rVV10": 0.66, "HSE06-D3(BJ)": 0.71, "rev-vdW-DF2": 0.6, "RPBE": 0.07}], "agreement": {"margin": 0.03, "all methods but RPBE and ωB97M-V on a cluster": {"on_each_member's_sign": {"agree": 2, "disagree": 0}, "on_each_pair's_order": {"agree": 1, "disagree": 0}}, "all methods": {"on_each_member's_sign": {"agree": 2, "disagree": 0}, "on_each_pair's_order": {"agree": 1, "disagree": 0}}, "HSE06-D3(BJ) against r²SCAN+rVV10": {"on_each_member's_sign": {"agree": 2, "disagree": 0}, "on_each_pair's_order": {"agree": 1, "disagree": 0}, "mean_difference": 0.035, "mean_absolute_difference_as_percent_of_the_mean_size": 4.3, "mean_absolute_difference_in_changes_between_members_as_percent_of_their_mean_size": 9.4}, "rev-vdW-DF2 against r²SCAN+rVV10": {"on_each_member's_sign": {"agree": 2, "disagree": 0}, "on_each_pair's_order": {"agree": 1, "disagree": 0}, "mean_difference": -0.08, "mean_absolute_difference_as_percent_of_the_mean_size": 9.8, "mean_absolute_difference_in_changes_between_members_as_percent_of_their_mean_size": 12.5}, "RPBE against r²SCAN+rVV10": {"on_each_member's_sign": {"agree": 2, "disagree": 0}, "on_each_pair's_order": {"agree": 1, "disagree": 0}, "mean_difference": -0.39, "mean_absolute_difference_as_percent_of_the_mean_size": 47.6, "mean_absolute_difference_in_changes_between_members_as_percent_of_their_mean_size": 125.0}}}, {"quantity": "the reaction energy, in eV", "methods_and_checks": ["Plane-wave PAW DFT on slabs in VASP 6.6.1, with no zero-point terms. A learned potential proposed the structures, r²SCAN+rVV10 converged them, and any other method is a single point on those. Against seven measured activation energies of eliminations from silanes, halodisilanes and germanes in the gas, r²SCAN+rVV10 with zero-point terms was off by 0.18 eV on average (8%), and missed our mark on the changes between like reactions (0.28 eV off, or about 100% of their mean size). On those molecules ωB97M-V (7%) and CCSD(T) (5%) met our marks. Taking SiF₂, SiCl₂, GeCl₂ or GeBr₂ out of a whole dimer on a perfect (100) terrace needed about twice the energy that their measured desorption temperatures imply (2.1 eV or 93% more, for an assumed prefactor of 10¹⁴ per second), which missed our mark, so a real face probably loses them by another route. These checks, and any counts of repeated searches, are from calculations in our DFT code, another code. The quickest 26 of 28 steps that were searched afresh in both codes had the same sort of outcome, though in one a search found only a part of the path. Their r²SCAN+rVV10 barriers and other energies differed by a mean 0.018 eV (under 2%), and by at most 0.05 eV but for two reaction energies (0.13 and 0.28 eV), whose searches probably found different products. The other 2 weren't compared. RPBE has no dispersion term, so can put a state that dispersion binds, as it does a large adsorbed molecule, far too high. The methods' agreement is therefore also counted without it. A value “on a cluster” is a hybrid's on the slab, corrected to the named method on a cluster that is cut from it, and so isn't independent of that hybrid's."], "members": [{"member": "F", "note": "Its own record lists a doubt. Earlier steps left its group in a pit, and the value includes the relief of any strain there.", "r²SCAN+rVV10": -0.02, "HSE06-D3(BJ)": -0.09, "rev-vdW-DF2": -0.32, "RPBE": -1.28, "ωB97M-V on a cluster": -0.14}, {"member": "Cl", "note": "Its own record lists a doubt. Earlier steps left its group in a pit, and the value includes the relief of any strain there. Its layer is crowded, and the value includes that strain or its relief.", "r²SCAN+rVV10": -0.92, "HSE06-D3(BJ)": -0.71, "rev-vdW-DF2": -0.94, "RPBE": -3.08, "ωB97M-V on a cluster": -0.84}], "agreement": {"margin": 0.03, "all methods but RPBE and ωB97M-V on a cluster": {"on_each_member's_sign": {"agree": 1, "disagree": 0, "too_close_to_tell": 1}, "on_each_pair's_order": {"agree": 1, "disagree": 0}}, "all methods": {"on_each_member's_sign": {"agree": 1, "disagree": 0, "too_close_to_tell": 1}, "on_each_pair's_order": {"agree": 1, "disagree": 0}}, "HSE06-D3(BJ) against r²SCAN+rVV10": {"on_each_member's_sign": {"agree": 1, "disagree": 0, "too_close_to_tell": 1}, "on_each_pair's_order": {"agree": 1, "disagree": 0}, "mean_difference": 0.07, "mean_absolute_difference_as_percent_of_the_mean_size": 29.8, "mean_absolute_difference_in_changes_between_members_as_percent_of_their_mean_size": 31.1}, "rev-vdW-DF2 against r²SCAN+rVV10": {"on_each_member's_sign": {"agree": 1, "disagree": 0, "too_close_to_tell": 1}, "on_each_pair's_order": {"agree": 1, "disagree": 0}, "mean_difference": -0.16, "mean_absolute_difference_as_percent_of_the_mean_size": 34.0, "mean_absolute_difference_in_changes_between_members_as_percent_of_their_mean_size": 31.1}, "RPBE against r²SCAN+rVV10": {"on_each_member's_sign": {"agree": 1, "disagree": 0, "too_close_to_tell": 1}, "on_each_pair's_order": {"agree": 1, "disagree": 0}, "mean_difference": -1.71, "mean_absolute_difference_as_percent_of_the_mean_size": 363.8, "mean_absolute_difference_in_changes_between_members_as_percent_of_their_mean_size": 100.0}, "ωB97M-V on a cluster against r²SCAN+rVV10": {"on_each_member's_sign": {"agree": 1, "disagree": 0, "too_close_to_tell": 1}, "on_each_pair's_order": {"agree": 1, "disagree": 0}, "mean_difference": -0.02, "mean_absolute_difference_as_percent_of_the_mean_size": 21.3, "mean_absolute_difference_in_changes_between_members_as_percent_of_their_mean_size": 22.2}}}]}